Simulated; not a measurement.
{"formula": "KLi3SiS4", "space_group": "P-1", "property": "electric field gradients and quadrupole couplings", "method": {"name": "r²SCAN", "program": "dft", "known_error": "In our tests on 74 crystals, 83 quadrupole couplings of various elements lay typically 10% from the measured ones, and within 25% four times in five, though small ones can be far off."}, "notes": ["The gradients are for atoms at rest. Vzz is the tensor's principal value of largest size. A coupling is the size of eQVzz/h, for the isotope's tabulated quadrupole moment Q (Stone, IAEA, INDC(NDS)-0833, 2021). A site's number counts its element's sites in the structure's order.", "The remaining notes are on the crystal's structure and ground state.", "The gap in r²SCAN is typically 20 to 30% too narrow, by our tests."], "caution": "Some of these results are doubtful; see the notes after them.", "values": {"sites": {"K1": {"Vzz_1e21_V_per_m2": -1.48, "asymmetry": 0.75, "isotope": "39K", "quadrupole_coupling_size_MHz": 2.16, "highest_NQR_line_MHz": 1.18}, "K2": {"Vzz_1e21_V_per_m2": 1.57, "asymmetry": 0.53, "isotope": "39K", "quadrupole_coupling_size_MHz": 2.29, "highest_NQR_line_MHz": 1.2}, "Li1": {"Vzz_1e21_V_per_m2": -0.077, "asymmetry": 0.48, "Vzz_axis": "at 83° to its shortest bond (to S)", "isotope": "7Li", "quadrupole_coupling_size_MHz": 0.074, "highest_NQR_line_MHz": 0.039}, "Li2": {"Vzz_1e21_V_per_m2": 0.068, "asymmetry": 0.83, "Vzz_axis": "at 87° to its shortest bond (to S)", "isotope": "7Li", "quadrupole_coupling_size_MHz": 0.065, "highest_NQR_line_MHz": 0.036}, "Li3": {"Vzz_1e21_V_per_m2": 0.116, "asymmetry": 0.2, "Vzz_axis": "at 80° to its shortest bond (to S)", "isotope": "7Li", "quadrupole_coupling_size_MHz": 0.112, "highest_NQR_line_MHz": 0.057}, "Li4": {"Vzz_1e21_V_per_m2": 0.102, "asymmetry": 0.69, "Vzz_axis": "at 86° to its shortest bond (to S)", "isotope": "7Li", "quadrupole_coupling_size_MHz": 0.098, "highest_NQR_line_MHz": 0.053}, "Li5": {"Vzz_1e21_V_per_m2": 0.077, "asymmetry": 0.33, "Vzz_axis": "at 76° to its shortest bond (to S)", "isotope": "7Li", "quadrupole_coupling_size_MHz": 0.075, "highest_NQR_line_MHz": 0.038}, "Li6": {"Vzz_1e21_V_per_m2": 0.109, "asymmetry": 0.45, "Vzz_axis": "at 80° to its shortest bond (to S)", "isotope": "7Li", "quadrupole_coupling_size_MHz": 0.105, "highest_NQR_line_MHz": 0.054}, "Si1": {"Vzz_1e21_V_per_m2": 0.81, "asymmetry": 0.06}, "Si2": {"Vzz_1e21_V_per_m2": -1.52, "asymmetry": 0.4}, "S1": {"Vzz_1e21_V_per_m2": 10.7, "asymmetry": 0.1, "isotope": "33S", "quadrupole_coupling_size_MHz": 17.9, "highest_NQR_line_MHz": 8.97}, "S2": {"Vzz_1e21_V_per_m2": 11.5, "asymmetry": 0.05, "isotope": "33S", "quadrupole_coupling_size_MHz": 19.3, "highest_NQR_line_MHz": 9.64}, "S3": {"Vzz_1e21_V_per_m2": 11.4, "asymmetry": 0.13, "isotope": "33S", "quadrupole_coupling_size_MHz": 19.1, "highest_NQR_line_MHz": 9.59}, "S4": {"Vzz_1e21_V_per_m2": 11.5, "asymmetry": 0.06, "isotope": "33S", "quadrupole_coupling_size_MHz": 19.3, "highest_NQR_line_MHz": 9.67}, "S5": {"Vzz_1e21_V_per_m2": 10.2, "asymmetry": 0.14, "isotope": "33S", "quadrupole_coupling_size_MHz": 17.0, "highest_NQR_line_MHz": 8.55}, "S6": {"Vzz_1e21_V_per_m2": 11.7, "asymmetry": 0.05, "isotope": "33S", "quadrupole_coupling_size_MHz": 19.7, "highest_NQR_line_MHz": 9.86}, "S7": {"Vzz_1e21_V_per_m2": 10.5, "asymmetry": 0.19, "isotope": "33S", "quadrupole_coupling_size_MHz": 17.5, "highest_NQR_line_MHz": 8.82}, "S8": {"Vzz_1e21_V_per_m2": 10.9, "asymmetry": 0.12, "isotope": "33S", "quadrupole_coupling_size_MHz": 18.3, "highest_NQR_line_MHz": 9.16}}}, "structure": {"cell": {"a": 7.218, "b": 9.062, "c": 11.85, "alpha": 83.63, "beta": 77.92, "gamma": 80.98}, "sites": [["K", "2i", 0.0223, 0.1252, 0.1341], ["K", "2i", 0.0373, 0.359, 0.3758], ["Li", "2i", 0.1518, 0.4536, 0.9025], ["Li", "2i", 0.1687, 0.1768, 0.6494], ["Li", "2i", 0.3255, 0.8854, 0.401], ["Li", "2i", 0.4216, 0.0393, 0.8801], ["Li", "2i", 0.4508, 0.5442, 0.3825], ["Li", "2i", 0.4918, 0.3219, 0.1144], ["Si", "2i", 0.1583, 0.7032, 0.1529], ["Si", "2i", 0.4251, 0.7884, 0.6413], ["S", "2i", 0.1294, 0.2035, 0.8588], ["S", "2i", 0.1688, 0.6971, 0.3321], ["S", "2i", 0.1839, 0.9268, 0.5983], ["S", "2i", 0.1943, 0.4824, 0.0978], ["S", "2i", 0.3322, 0.6032, 0.7548], ["S", "2i", 0.3558, 0.8355, 0.045], ["S", "2i", 0.4018, 0.3077, 0.5109], ["S", "2i", 0.4025, 0.1067, 0.2746]], "relaxed_in": "r²SCAN", "starting_structure": "a guess, made by putting other elements into another crystal's structure, and relaxing or resizing it with learned potentials"}, "ground_state": {"method": "r²SCAN", "program": "dft", "energy_above_hull_meV_per_atom": 0, "magnetic_order": "none"}, "notes_on_the_results": {"notes": ["Where the asymmetry is near 1, Vzz's sign and axis say little.", "The remaining notes are on the crystal's structure and ground state.", "The crystal's relaxation moved far from the starting structure."]}, "run_times": {"this_property": ["r²SCAN single point with electric field gradients (36 atoms, 60 k-points): 21 s on 16 vCPUs (Intel Xeon)."]}}